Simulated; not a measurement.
{"formula": "DyCo3P2", "space_group": "Pmmn", "property": "Bader charges", "method": {"name": "r²SCAN, with Bader's analysis of the density", "program": "our DFT code", "known_error": "In our tests on ten compounds of lanthanides with 4f in the core, our DFT code's charge on the lanthanide was 0.03 to 0.08 e higher than VASP's, and no other element's differed by more."}, "notes": ["Sites are numbered by element in the order of the structure's list, and are given only where an element's atoms differ by 0.05 e or more.", "A Bader charge is not an oxidation state: in a salt it's usually smaller, and in an alloy it also counts how the atoms share the space.", "Our own script averages the atoms' charges, and gives any maximum of the density on a bond between two like atoms of a non-metal or metalloid to those atoms.", "Electrons between the atoms, as in an electride, count as an atom's unless the density has a maximum there.", "The remaining notes are on the crystal's structure and ground state.", "Dy is calculated as trivalent, with its 4f electrons held in the core, so their moment and levels are left out. Its PAW file is pslibrary's, regenerated with an added f projector that was set by agreement with VASP.", "r²SCAN puts the magnetic metals Cr, Fe and Co too low in energy beside many of their compounds, so one that has been made can seem unstable, most of all where that element is among its competing phases.", "r²SCAN can give a metal moments that are too large, or that the real one lacks, and can choose the wrong order."], "structure": {"origin_choice": 2, "cell": {"a": 3.682, "b": 10.413, "c": 12.1}, "sites": [["Dy", "2a", 0.25, 0.25, 0.0212], ["Dy", "4e", 0.25, 0.0673, 0.294], ["Co", "2a", 0.25, 0.25, 0.4869], ["Co", "2b", 0.25, 0.75, 0.345], ["Co", "2b", 0.25, 0.75, 0.7966], ["Co", "4e", 0.25, 0.1302, 0.7898], ["Co", "4e", 0.25, 0.5465, 0.0693], ["Co", "4e", 0.25, 0.5833, 0.5049], ["P", "2b", 0.25, 0.75, 0.157], ["P", "2b", 0.25, 0.75, 0.6179], ["P", "4e", 0.25, 0.0963, 0.6062], ["P", "4e", 0.25, 0.5603, 0.8848]], "relaxed_in": "r²SCAN", "starting_structure": "a calculated one from the Materials Project"}, "values": {"mean_charges_e": {"Dy": 1.61, "Co": 0.01, "P": -0.82}, "charges_of_unlike_sites_e": {"Co1": 0.01, "Co2": 0.4, "Co3": -0.49, "Co4": 0.06, "Co5": -0.02, "Co6": 0.04, "P1": -0.83, "P2": -0.82, "P3": -0.72, "P4": -0.9}, "mean_basin_volumes_Å3": {"Dy": 14.2, "Co": 11.1, "P": 14.9}}, "ground_state": {"method": "r²SCAN", "program": "our DFT code", "energy_above_hull_meV_per_atom": 3, "magnetic_order_without_4f_moments": "ferromagnetic"}, "run_times": {"this_property": ["Our DFT code, r²SCAN single point with Bader charges (36 atoms, 224 k-points, spin-polarised): 5.8 min on 16 vCPUs (AMD EPYC)."]}}